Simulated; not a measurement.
{"formula": "YPdAuIn", "space_group": "F-43m", "property": "Bader charges", "method": {"name": "r²SCAN, with Bader's analysis of the density", "program": "our DFT code", "known_error": "In our tests on over 100 crystals, our DFT code's and VASP's mean charges of an element differed by 0.01 e in the median, and by about 0.3 e at most, in perchlorates, where our DFT code's match a calculation with all the electrons."}, "notes": ["A Bader charge is not an oxidation state: in a salt it's usually smaller, and in an alloy it also counts how the atoms share the space.", "Our own script averages the atoms' charges, and gives any maximum of the density on a bond between two like atoms of a non-metal or metalloid to those atoms.", "Electrons between the atoms, as in an electride, count as an atom's unless the density has a maximum there.", "The values leave out spin–orbit coupling."], "values": {"mean_charges_e": {"Y": 1.76, "Pd": -0.91, "Au": -1.18, "In": 0.33}, "mean_basin_volumes_Å3": {"Y": 14.3, "Pd": 22.0, "Au": 24.8, "In": 19.4}}, "structure": {"cell": {"a": 6.853}, "sites": [["Y", "4a", 0, 0, 0], ["Pd", "4c", 0.25, 0.25, 0.25], ["Au", "4d", 0.75, 0.75, 0.75], ["In", "4b", 0.5, 0.5, 0.5]], "relaxed_in": "r²SCAN", "starting_structure": "a calculated one from the Materials Project"}, "ground_state": {"method": "r²SCAN", "program": "our DFT code", "energy_above_hull_meV_per_atom": 41, "magnetic_order": "none"}, "run_times": {"this_property": ["Our DFT code, r²SCAN single point with Bader charges (4 atoms, 14×14×14 k-mesh): 13 s on 4 vCPUs (AMD EPYC)."]}}